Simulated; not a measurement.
{"formula": "Ba6RhAu", "space_group": "C2/m", "property": "relaxed structure and formation energy", "method": {"name": "r²SCAN+rVV10", "program": "dft", "known_error": "On layered crystals in our tests, it missed measured formation enthalpies by 0.08 eV per atom and volumes by 1.9% on average. Its competing phases and elements may have used any of our builds. Put on one zero, their energies agreed within 0.13 meV per atom in nine of ten, but about one magnetic run in fifty ended in another state."}, "notes": ["A learned potential took the relaxation's first steps, and DFT finished it. No distortion of lower symmetry was looked for, except any that an order of spins or orbitals brings, so the crystal may be unstable against one.", "The values with spin–orbit coupling rest on a further run, with no atom moved. All the others leave it out.", "The hull is built from a list of measured and predicted phases of these elements, in the same method. Most of those were relaxed by a learned potential and then loosely by DFT, which in a few left the potential's cell as it was.", "In our tests the cohesive energies of 22 transition metals missed by 0.4 eV per atom on average, and a compound carries its elements' errors in proportion.", "The states at the Fermi level are averaged over about 0.1 eV.", "A label such as Ba1 counts that element's sites, in the structure's order.", "The formation energy is relative to bcc Ba, fcc Rh and fcc Au.", "Our list of phases has no other structure of this formula, so none was compared."], "structure": {"cell": {"a": 7.833, "b": 13.593, "c": 7.807, "beta": 107.62}, "sites": [["Ba", "4i", 0.2477, 0, 0.7659], ["Ba", "8j", 0.2305, 0.1569, 0.2427], ["Rh", "2a", 0, 0, 0], ["Au", "2d", 0, 0.5, 0.5]], "relaxed_in": "r²SCAN+rVV10", "before_relaxation": {"source": "a calculated one from the Open Quantum Materials Database", "space_group": "C2/m", "cell": {"a": 7.925, "b": 13.652, "c": 7.908, "beta": 107.7}, "sites": [["Ba", "4i", 0.2464, 0, 0.7631], ["Ba", "8j", 0.2322, 0.158, 0.241], ["Rh", "2a", 0, 0, 0], ["Au", "2d", 0, 0.5, 0.5]]}}, "values": {"formation_energy_eV_per_atom": -0.305, "energy_above_hull_meV_per_atom": 4, "cohesive_energy_eV_per_atom": 3.18, "band_gap_eV": 0.0, "states_at_fermi_level_per_eV_per_atom": 0.71, "unenhanced_sommerfeld_coefficient_mJ_per_K2_per_mol_of_atoms": 1.67, "density_g_per_cm3": 4.71, "volume_Å3_per_atom": 49.51, "magnetic_order": "none", "formation_energy_with_spin_orbit_eV_per_atom": -0.302, "band_gap_with_spin_orbit_eV": 0.0, "states_at_fermi_level_with_spin_orbit_per_eV_per_atom": 0.71, "dimensions_of_bonding": 2, "is_polar": false, "nearest_neighbours_Å": {"Ba–Rh": 3.04, "Ba–Au": 3.24}, "neighbours": {"Ba1": "1 Rh at 3.04 Å and 1 Au at 3.27 Å (Rh–Ba–Au 178°)", "Ba2": "1 Rh at 3.05 Å and 1 Au at 3.24 Å (Rh–Ba–Au 94°)", "Rh": "6 Ba (2 at 3.04 and 4 at 3.05 Å) [octahedron]", "Au": "6 Ba (4 at 3.24 and 2 at 3.27 Å) [octahedron, angles 82 to 98°]"}, "lowest_mixture_of_other_formulas": [{"formula": "Ba4Rh", "space_group": "P3_121", "share_of_atoms": 0.469, "formation_energy_eV_per_atom": -0.175, "structure_is_by_analogy": true}, {"formula": "Ba3Au2", "space_group": "R-3", "share_of_atoms": 0.312, "formation_energy_eV_per_atom": -0.629, "structure_is_from": "the Materials Project"}, {"formula": "Ba6Rh", "space_group": "Pnma", "share_of_atoms": 0.219, "formation_energy_eV_per_atom": -0.14, "structure_is_from": "Alexandria"}], "energy_above_that_mixture_meV_per_atom": 4}, "notes_on_the_results": {"notes": ["The strongest bonds, judged by their lengths, form layers, and the shortest contact between those is Ba–Ba at 4.64 Å.", "The relaxed crystal is itself among the listed phases, one from OQMD.", "No moments survive from a start with parallel spins."]}, "run_times": {"relaxation_and_ground_state": ["The learned potential PET-MAD, first guess at the structure, which DFT may not use (8 atoms): 16 s on 4 vCPUs (AMD EPYC).", "r²SCAN+rVV10 single point, 3 runs (8 atoms): from 10 s (100 k-points, light settings) to 63 s (100 k-points, spin-polarised, light settings) on 4 vCPUs, summing to 2.0 min.", "r²SCAN+rVV10 relaxation, 2 runs (8 atoms): 50 s (294 k-points, 4 steps) and 68 s (96 k-points, 6 steps) on 4 vCPUs.", "r²SCAN+rVV10 single point with band energies (8 atoms, 5×5×5 k-mesh, bands at 193 k-points): 60 s on 4 vCPUs (Intel Xeon 6975P-C).", "r²SCAN+rVV10 single point with density of states (8 atoms, 60 k-points, 480-point k-mesh for the density of states): 20 s on 4 vCPUs (Intel Xeon 6975P-C).", "r²SCAN+rVV10+SOC single point with density of states (8 atoms, 60 k-points, 480-point k-mesh for the density of states): 35 s on 16 vCPUs (AMD EPYC).", "Together these used 32 vCPU-minutes."]}}